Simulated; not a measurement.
{"material": "amorphous Y₀.₉Nb₀.₁O₀.₉₇N₀.₄₂ on GaN", "family": "amorphous insulators on GaN and silicon carbide", "design": {"channel": "GaN", "host": "Y", "guest": "Nb", "share": 0.1, "nitrogen": 0.3}, "what": "one cell of amorphous Y₀.₉Nb₀.₁O₀.₉₇N₀.₄₂", "formula": "Nb4Y37N17O40", "method": "Quenched from the melt with the learned potential PET-MAD, which also gave the vibrations, and relaxed with its cell in r²SCAN (our DFT code). The gap with vibrations is from one snapshot, so its difference from the gap at rest is noisy. A gap is at Γ. It passes over one filled level for every 20 anions, and up to as many empty ones that are spread over fewer than ten atoms. The optical permittivity is from r²SCAN in VASP.", "check_against_measurements": {"summary": "Barriers for holes were compared with 18 photoemission values from three groups, mostly of simple oxides on GaN. A change of insulator within one group's values was 0.63 eV off, against 1.03 eV for predicting no change, but among the metal oxides alone it was hardly better than predicting no change. Barriers for electrons failed the same check (1.6 eV off, no better than no change), and oxynitrides, the interface's own dipole and the other properties are unchecked.", "properties": {"barrier for holes": {"bar": "missed, with an error in a change of 0.63 eV, where 0.5 was allowed and predicting no change gives 1.03", "least_change_taken_as_resolved": "0.65 eV"}}, "failed": {"barrier for electrons": "an error in a change of 1.63 eV, against a bar of 0.50 and 1.60 for predicting no change"}}, "known_limit": "Against 12 measured cases on GaN and SiC, ten of this method's conduction edges were within about 0.8 eV, as often high as low. MgO's was about 3 eV too low, and that of an oxide of Al and Ti 1.5 eV too high. So a change in the barrier for electrons between insulators was no better than predicting none.", "caveats": ["By our own rule, a cell is partly crystallised if its cations' strongest Bragg peak is over half a perfect crystal's. Glassy ones have 0.15 to 0.4 of it, and some lie between.", "The hybrid's gaps of these glasses can miss those of real films by about 2 eV either way. Silica's is 9.9 eV against a measured 8.9 (Afanas'ev and Stesmans, 2000), and MgO's barriers on GaN are 2.3 eV for holes and 0.1 for electrons, against a measured 1.2 and 2.8 (Supardan and colleagues, 2019)."], "quench_ps": 13.8, "partly_crystallised": false, "density_g_cm3": 4.847, "optical_permittivity_zz": 4.462, "gap_ev": {"r2scan": 2.782, "hse06": 3.539, "dielectric_dependent_pbe0": 4.071, "dielectric_dependent_pbe0_with_vibrations": 3.997}, "cations": {"Nb": {"anions_around": 4.25, "median_bond_angstrom": 1.952}, "Y": {"anions_around": 5.676, "median_bond_angstrom": 2.3}}, "largest_force_left_ev_angstrom": 0.056, "structure_from_learned_potential": {"lattice_angstrom": [[11.596, 0.0, 0.0], [0.0, 11.596, 0.0], [0.0, 0.0, 11.596]], "sites_fractional": [["O", 0.0905, 0.1396, 0.5664], ["N", 0.0516, 0.9374, 0.3861], ["O", 0.5491, 0.3887, 0.0013], ["N", 0.3765, 0.6599, 0.3859], ["Y", 0.5372, 0.4989, 0.7352], ["Y", 0.5918, 0.3526, 0.193], ["O", 0.2679, 0.2853, 0.1096], ["Y", 0.4206, 0.1168, 0.5532], ["Y", 0.163, 0.6071, 0.4548], ["O", 0.9936, 0.9718, 0.0784], ["O", 0.4933, 0.4467, 0.5508], ["Y", 0.3281, 0.5884, 0.2177], ["O", 0.7114, 0.7357, 0.1546], ["O", 0.6013, 0.1109, 0.4944], ["O", 0.0285, 0.3092, 0.717], ["Nb", 0.4387, 0.8457, 0.6121], ["Y", 0.5744, 0.7005, 0.0266], ["O", 0.7234, 0.0087, 0.0159], ["Y", 0.3928, 0.8511, 0.3444], ["Y", 0.3609, 0.1846, 0.2276], ["N", 0.5137, 0.1124, 0.9459], ["O", 0.0491, 0.2617, 0.3486], ["Y", 0.3029, 0.7972, 0.0038], ["N", 0.5152, 0.963, 0.6931], ["Y", 0.6628, 0.1083, 0.3104], ["Y", 0.8571, 0.6093, 0.2435], ["Y", 0.9876, 0.8004, 0.5571], ["N", 0.1447, 0.7145, 0.9064], ["Nb", 0.5639, 0.0128, 0.0574], ["O", 0.1925, 0.3143, 0.9039], ["O", 0.7316, 0.4768, 0.1657], ["Y", 0.0424, 0.9107, 0.8893], ["Y", 0.6835, 0.9794, 0.6012], ["Nb", 0.8917, 0.9917, 0.3877], ["Y", 0.8385, 0.8546, 0.0796], ["Y", 0.8541, 0.3131, 0.3111], ["Y", 0.3508, 0.404, 0.4354], ["N", 0.817, 0.8859, 0.4873], ["Y", 0.8268, 0.569, 0.5283], ["N", 0.5516, 0.8237, 0.489], ["O", 0.5468, 0.9357, 0.2561], ["Y", 0.2552, 0.6581, 0.7319], ["Y", 0.8777, 0.1343, 0.0494], ["Y", 0.9991, 0.3387, 0.8979], ["Y", 0.1039, 0.8868, 0.2054], ["N", 0.8053, 0.9573, 0.2552], ["O", 0.1653, 0.7394, 0.5902], ["O", 0.4256, 0.4175, 0.2456], ["O", 0.9537, 0.4583, 0.2473], ["O", 0.0183, 0.2579, 0.082], ["O", 0.6839, 0.5887, 0.647], ["N", 0.3349, 0.9437, 0.5098], ["N", 0.9276, 0.5323, 0.9335], ["O", 0.3505, 0.472, 0.8034], ["N", 0.0082, 0.1119, 0.8884], ["Y", 0.3926, 0.0083, 0.8394], ["Y", 0.196, 0.9802, 0.6424], ["O", 0.5357, 0.1539, 0.1774], ["O", 0.0198, 0.9334, 0.6994], ["Y", 0.2392, 0.3169, 0.7263], ["O", 0.1748, 0.5209, 0.0735], ["N", 0.1957, 0.4516, 0.5675], ["N", 0.3083, 0.1315, 0.713], ["O", 0.766, 0.2158, 0.179], ["Y", 0.7368, 0.447, 0.9859], ["Y", 0.6626, 0.1946, 0.8397], ["O", 0.9214, 0.6618, 0.6589], ["O", 0.438, 0.674, 0.6624], ["O", 0.4049, 0.6232, 0.04], ["O", 0.27, 0.7894, 0.1898], ["O", 0.2172, 0.0564, 0.211], ["O", 0.2269, 0.9673, 0.9566], ["O", 0.6583, 0.598, 0.894], ["N", 0.3254, 0.2127, 0.4124], ["O", 0.2086, 0.4866, 0.3187], ["O", 0.8583, 0.3832, 0.5052], ["Y", 0.825, 0.658, 0.8115], ["Y", 0.6843, 0.8198, 0.3369], ["O", 0.6189, 0.3304, 0.7257], ["N", 0.7614, 0.1296, 0.6887], ["Y", 0.3487, 0.4209, 0.9876], ["N", 0.4874, 0.8744, 0.9978], ["Y", 0.1543, 0.1124, 0.3906], ["O", 0.7146, 0.6336, 0.3874], ["Y", 0.1131, 0.3764, 0.2002], ["Y", 0.0443, 0.3349, 0.5311], ["Y", 0.5409, 0.6227, 0.4913], ["Nb", 0.0537, 0.6223, 0.0105], ["N", 0.9888, 0.7211, 0.1297], ["O", 0.8727, 0.8137, 0.8989], ["O", 0.3055, 0.8508, 0.7509], ["O", 0.8341, 0.1442, 0.4223], ["Y", 0.6991, 0.2722, 0.5574], ["O", 0.8088, 0.2805, 0.9294], ["O", 0.6621, 0.3027, 0.3654], ["Y", 0.1623, 0.144, 0.0127], ["Y", 0.9539, 0.1227, 0.7086], ["O", 0.9737, 0.6498, 0.4216]]}, "structure_after_r2scan": {"lattice_angstrom": [[11.562, 0.04, -0.228], [0.04, 11.245, -0.024], [-0.228, -0.024, 11.967]], "sites_fractional": [["O", 0.0939, 0.1376, 0.5621], ["N", 0.0527, 0.9297, 0.3824], ["O", 0.5399, 0.4061, 0.012], ["N", 0.3755, 0.6556, 0.3901], ["Y", 0.538, 0.496, 0.7337], ["Y", 0.5913, 0.3608, 0.1918], ["O", 0.2689, 0.2854, 0.1103], ["Y", 0.4235, 0.123, 0.5585], ["Y", 0.1705, 0.6109, 0.4568], ["O", 0.9931, 0.9741, 0.0735], ["O", 0.502, 0.4297, 0.5496], ["Y", 0.3234, 0.587, 0.2223], ["O", 0.7051, 0.7385, 0.1538], ["O", 0.6001, 0.1138, 0.492], ["O", 0.0351, 0.3148, 0.7122], ["Nb", 0.4481, 0.8444, 0.6152], ["Y", 0.5708, 0.6907, 0.0284], ["O", 0.7273, 0.0148, 0.0046], ["Y", 0.388, 0.8539, 0.355], ["Y", 0.3617, 0.1827, 0.2305], ["N", 0.5186, 0.1229, 0.9352], ["O", 0.0484, 0.2597, 0.3494], ["Y", 0.3014, 0.8038, 0.016], ["N", 0.5281, 0.9652, 0.6963], ["Y", 0.6579, 0.1089, 0.3122], ["Y", 0.856, 0.6111, 0.2454], ["Y", 0.9886, 0.7991, 0.5615], ["N", 0.1418, 0.7185, 0.9163], ["Nb", 0.5686, 0.0271, 0.047], ["O", 0.1933, 0.3171, 0.9019], ["O", 0.7257, 0.4893, 0.1581], ["Y", 0.0364, 0.9129, 0.8877], ["Y", 0.6877, 0.9756, 0.5916], ["Nb", 0.8913, 0.9835, 0.3828], ["Y", 0.8342, 0.8539, 0.0763], ["Y", 0.8523, 0.3104, 0.3185], ["Y", 0.352, 0.4015, 0.4342], ["N", 0.8164, 0.8779, 0.4798], ["Y", 0.8276, 0.5714, 0.5286], ["N", 0.5547, 0.8192, 0.4977], ["O", 0.5389, 0.9404, 0.2831], ["Y", 0.2615, 0.6574, 0.7332], ["Y", 0.8776, 0.1413, 0.05], ["Y", 0.997, 0.3373, 0.8901], ["Y", 0.0989, 0.885, 0.2056], ["N", 0.8022, 0.9518, 0.2518], ["O", 0.1692, 0.7443, 0.5932], ["O", 0.4256, 0.4138, 0.2541], ["O", 0.9473, 0.4539, 0.2448], ["O", 0.0204, 0.2648, 0.0725], ["O", 0.6857, 0.5789, 0.6456], ["N", 0.3383, 0.9444, 0.517], ["N", 0.923, 0.5319, 0.9322], ["O", 0.3512, 0.4796, 0.8063], ["N", 0.0038, 0.1187, 0.883], ["Y", 0.3956, 0.0079, 0.8362], ["Y", 0.1999, 0.9747, 0.642], ["O", 0.5343, 0.1535, 0.1694], ["O", 0.0238, 0.933, 0.7006], ["Y", 0.24, 0.3206, 0.7291], ["O", 0.1675, 0.521, 0.0792], ["N", 0.2045, 0.4524, 0.5678], ["N", 0.3104, 0.1324, 0.7105], ["O", 0.766, 0.2184, 0.1795], ["Y", 0.7331, 0.4453, 0.9857], ["Y", 0.6748, 0.1749, 0.826], ["O", 0.9164, 0.6681, 0.6628], ["O", 0.4405, 0.6671, 0.6586], ["O", 0.3973, 0.6251, 0.0494], ["O", 0.2679, 0.7899, 0.1952], ["O", 0.2174, 0.0532, 0.2184], ["O", 0.2307, 0.9742, 0.949], ["O", 0.6531, 0.5986, 0.8886], ["N", 0.3292, 0.2076, 0.4105], ["O", 0.2052, 0.4864, 0.3206], ["O", 0.8593, 0.3815, 0.5065], ["Y", 0.819, 0.6567, 0.808], ["Y", 0.6779, 0.8154, 0.3335], ["O", 0.616, 0.3211, 0.7287], ["N", 0.7707, 0.1304, 0.6756], ["Y", 0.3441, 0.4272, 0.9887], ["N", 0.489, 0.8794, 0.0046], ["Y", 0.1583, 0.1085, 0.393], ["O", 0.7108, 0.6256, 0.3872], ["Y", 0.1079, 0.3746, 0.2014], ["Y", 0.0482, 0.3356, 0.53], ["Y", 0.543, 0.6151, 0.4916], ["Nb", 0.0476, 0.6248, 0.0118], ["N", 0.9828, 0.7187, 0.1321], ["O", 0.8702, 0.8121, 0.9009], ["O", 0.316, 0.8475, 0.7504], ["O", 0.8327, 0.1389, 0.418], ["Y", 0.6927, 0.2802, 0.5564], ["O", 0.8041, 0.2787, 0.9266], ["O", 0.6616, 0.3065, 0.3625], ["Y", 0.1633, 0.1485, 0.0074], ["Y", 0.9609, 0.1243, 0.7017], ["O", 0.9775, 0.641, 0.4317]]}, "run_times": ["r²SCAN and HSE06 on the channel's crystal in our DFT code (4 atoms): 11 s on 16 vCPUs (Intel Xeon).", "melt, quench and vibrations of the glass with PET-MAD, 6 runs (98 atoms): 1,819 to 2,368 s each on 4 vCPUs (AMD EPYC).", "r²SCAN relaxation of the glass in our DFT code, 6 runs (98 atoms): 148 to 951 s each on 16 vCPUs (Intel Xeon).", "levels of the glass in our DFT code, once with HSE06 and twice with dielectric-dependent PBE0, 6 runs (98 atoms): 269 to 568 s each on 16 vCPUs (Intel Xeon).", "melt and quench of the insulator on the channel with PET-MAD, 10 runs (276 atoms): 1,050 to 1,590 s each on 16 vCPUs (AMD EPYC).", "r²SCAN relaxation of the stack in our DFT code, 10 runs (366 atoms): 357 to 1,504 s each on 16 vCPUs (AMD EPYC, Intel Xeon)."]}